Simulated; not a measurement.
{"formula": "BaTiO3", "space_group": "C222_1", "property": "point defect", "of": {"defect": "Cl on O's site", "site": ["O", "4b", 0, 0.5208, 0.25]}, "method": {"name": "r²SCAN supercell at one k-point, searched from several starting structures in PBEsol, relaxed in VASP, given its energies by single points in our DFT code, corrected for its size, and set against HSE06's band edges", "program": "VASP 6.6.1 for the supercells' structures, with our DFT code for their energies, our DFT code for the band edges and the permittivity, and pydefect 0.10.1 for the correction", "known_error": "Twenty donors' levels were 0.15 eV from measured ones on average, but the seven deeper than 0.1 eV were 0.4 off and the worst 1.4; formation energies were 0.5 eV off for Schottky and Frenkel pairs, nearly all in halides, and a like calculation of neutral oxygen vacancies was 0.8 eV off. All those tests but the oxygen vacancies' had VASP's energies for the supercells, and not our DFT code's. The cells weren't relaxed again in our DFT code, which would usually change the energies only slightly."}, "notes": ["Only the nearest neighbours are listed, so longer bonds may be left out. In such a compound of Ti, HSE06's gap may be too wide as well as too narrow, and the levels' depths err with it. The edges' error also passes into the formation energies of charged states, and of those with a shallow or localised carrier.", "The remaining notes are on the crystal's structure and ground state.", "The crystal lies 6 meV per atom above another structure of this formula, a measured one (COD 9016624) in space group R3m.", "A real form can lie above another if it is made at high pressure or temperature. DFT can also misrank two forms, as r²SCAN puts rutile above anatase, and hcp Co above bcc.", "The gap in r²SCAN is typically 20 to 30% too narrow, by our tests."], "caution": "Some of these results are doubtful; see the notes after them.", "values": {"host_band_gap_eV": 3.6, "stable_charges": [1, 0], "further_charges_may_be_stable": true, "transition_levels": [{"charges": "+1/0", "above_valence_band_eV": null, "below_conduction_band_eV": null}], "formation_energy_with_fermi_level_at_valence_band_top_eV": {"+1": -1.76, "0": null}, "formation_energy_with_fermi_level_in_mid_gap_eV": 0.04, "growth_for_these_energies": {"favours_the_defect": "most", "chemical_potentials_from_elements_at_0_K_eV": {"Cl": -3.57, "O": -4.84}, "in_equilibrium_with": ["solid BaCl₂ from the Materials Project", "solid TiO from the Materials Project"]}, "unpaired_electrons": {"+1": 0, "0": 1}}, "structure": {"cell": {"a": 5.764, "b": 9.914, "c": 13.987}, "sites": [["Ba", "4b", 0, 0.0009, 0.25], ["Ba", "8c", 0.0146, 0.3343, 0.0966], ["Ti", "4a", 0.0271, 0, 0], ["Ti", "8c", 0.0237, 0.3314, 0.8461], ["O", "4b", 0, 0.5208, 0.25], ["O", "8c", 0.0004, 0.1644, 0.9196], ["O", "8c", 0.2244, 0.2557, 0.7532], ["O", "8c", 0.2473, 0.0822, 0.0806], ["O", "8c", 0.2489, 0.0844, 0.4191]], "relaxed_in": "r²SCAN", "starting_structure": "a calculated one from the Materials Project"}, "ground_state": {"method": "r²SCAN", "program": "our DFT code", "energy_above_hull_meV_per_atom": 6, "magnetic_order": "none"}, "notes_on_the_results": {"notes": ["Charges from +1 to −1 were calculated, in a supercell of 90 atoms whose images lie 9.9 Å apart. There, at one mean-value k-point, away from Γ, VASP relaxed nine defect structures with PBEsol, and then, with r²SCAN, the best at each charge that the defect held. A relaxation stops, often at its first step in the second functional, once it is predicted to gain under 4 meV more in the first or 8 meV in the second, and that gain is counted. One that runs out of steps may have up to 50 meV left. The size correction (after Kumagai and Oba) uses a static permittivity taken as 29 to over 200 by axis. In our DFT code's perturbation theory with r²SCAN a polar vibration is too near zero in frequency to fix the permittivity, and that vibration is taken as real and very soft. Of three sites it is on the one that is lowest at a charge of +1, by 0.46 and 0.56 eV in PBEsol. Its other charges were started only there, and on another site its levels may differ. Of the five sites that O has, only three were calculated.", "Aligned by the mean electrostatic potential, HSE06's valence-band top lies 0.72 eV below r²SCAN's, and its conduction-band bottom 0.42 eV above r²SCAN's, whose gap is 2.47 eV with the supercell's settings. Unless it is said below, a deep level stays put while those edges move, so its depth changes by that edge's shift.", "The formation energies and levels are from single points in our DFT code with r²SCAN, at the same k-point, on the structures that VASP relaxed: the perfect cell's and the defect's at a charge of +1, and also as the trapped electron distorts it. The elements' energies are our DFT code's too, as the chemical potentials are. The structures, the spins, the orbitals that decide which states count and the relaxation that follows a capture are VASP's. So are r²SCAN's own gap and band edges above.", "It isn't known whether the defect can turn negative.", "At a charge of +1, it has 2 Ti at 2.49 Å, 4 Ba at 2.81 to 3.00 Å and 8 O at 2.85 to 3.01 Å, where O had 2 Ti at 1.99 Å, 6 O at 2.57 to 2.85 Å and 4 Ba at 2.83 to 2.89 Å, and lies 0.4 Å off the site. At a charge of 0 the defect has the localised electron. 31% of its orbital is on one Ti, with 50% in all on six more Ti, up to 5.7 Å away. The first Ti's 6 bonds to O, of 1.89 to 2.10 Å, change by between −0.04 and +0.09 Å.", "The following capture's numbers are only for information, and aren't settled, since the energy of one of its two charges isn't. At a charge of 0 the defect can capture a hole from the valence-band top, which frees 3.44 eV. The atoms then move, by 1.7 amu^½ Å in mass-weighted distance, and give 0.38 eV to phonons, so the emission peaks at 3.05 eV. Of that relaxation, 0.23 eV is the correction for the cell's size, mostly for the ions' polarisation beyond it. The motion and its forces are only those within the cell. By the forces that set off that motion, the phonons' mean energy is 70 meV, and so the Huang–Rhys factor is 5.4. That makes the band 0.39 eV wide at half its height in the cold, and 0.41 eV at 300 K. The two states' parabolas cross 6.1 eV up, which is the classical barrier to capture without light. Any error in HSE06's gap passes into these energies.", "At a charge of −1 the extra electrons spread widely from each of the search's usual starting structures that settled in PBEsol, whose conduction band lies too low. So two distorted starting structures were relaxed again at a k-point where that band lies 0.19 eV higher. None gave a settled structure with those electrons localised in the gap. A DX centre isn't ruled out.", "At a charge of 0 the electron is loosely trapped. In our tests such ones came out up to 1.1 eV deeper than in HSE06, so that charge's energy and levels aren't settled.", "These numbers aren't settled, and are only for information. With the Fermi level at the valence-band top, the formation energy came out at 1.68 eV at a charge of 0. A localised carrier's energy is from an orbital of the distorted cell without it, and moves with its band edge from r²SCAN to HSE06. Counted from the valence-band top, the runs put the level (+1/0) at 3.44 eV.", "Cl₂ and O₂ are taken as no richer than at 1000 K and 1 bar, and all else is at 0 K. With the Fermi level less than 1.76 eV above the valence-band top its energy is below zero, so it would form until it had pushed the Fermi level back. The supercell's shape and volume were held, and the strain around this Cl reaches its images, so the formation energies may be too high or too low."]}, "run_times": {"this_property": ["Our DFT code, r²SCAN single point (30 atoms, 24 k-points): 22 s on 4 vCPUs (AMD EPYC).", "Our DFT code, HSE06 single point (30 atoms, 32 k-points): 3.1 min on 16 vCPUs (AMD EPYC).", "Our DFT code, r²SCAN single point with band energies (30 atoms, 75 k-points, bands at 4 k-points): 14 s on 16 vCPUs (AMD EPYC).", "Our DFT code, r²SCAN DFPT Γ-point phonons, permittivity and Born charges with their ground state (30 atoms, 48 k-points, further k-points of its own for the field's response): 2.5 min on 16 vCPUs (AMD EPYC).", "Our DFT code, r²SCAN DFPT Γ-point phonons with their ground state (30 atoms, 192 k-points): 8.7 min on 16 vCPUs (AMD EPYC).", "pydefect, finite-size charge corrections, 12 runs: 2 to 6 s each on 4 vCPUs, summing to 40 s.", "Our DFT code, r²SCAN single point, 3 runs (90 atoms, 1 k-point): from 32 s to 60 s (both of those: charged cell) on 4 vCPUs (Intel Xeon), summing to 2.1 min.", "Our DFT code, r²SCAN single point with band energies (30 atoms, 75 k-points, bands at 13 k-points): 40 s on 4 vCPUs (Intel Xeon).", "Its runs, timed or not, include those on the perfect crystal, and any on an element, but not those behind its hull of competing phases."]}}